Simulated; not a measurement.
{"formula": "CeAcSbO2", "space_group": "I4mm", "property": "magnetic moments under pressure", "method": {"name": "r²SCAN, from cells of slightly less and more volume with the shape and atoms relaxed, at 0 K", "program": "dft", "known_error": "In our tests of r²SCAN on three strongly magnetic metals, the net moment's fall with pressure was within 12% of the measured one in two of them, but three times too small in YFe₂, and in 29 crystals whose d ln m/d ln V was 1 or more, another meta-GGA found no magnetic order in half, and typically differed by a factor of two in the rest."}, "notes": ["The values leave out spin–orbit coupling.", "The remaining notes are on the crystal's structure and ground state.", "r²SCAN leaves the 4f electron of trivalent Ce at the Fermi level, which can make an insulator a metal. A partly filled 4f shell has several states in r²SCAN, and a calculation can end in one that is up to 0.1 eV per atom above the lowest.", "Without a U, r²SCAN can turn an insulating oxide or halide with moments into a metal.", "r²SCAN can give a metal moments that are too large, or that the real one lacks, and can choose the wrong order."], "caution": "The crystal's structure or ground state is in some doubt; see the notes after the results.", "values": {"log_moment_slope_with_log_volume": 2.58, "hydrostatic_bulk_modulus_GPa": 54.7}, "structure": {"cell": {"a": 4.083, "c": 13.68}, "sites": [["Ce", "2a", 0, 0, 0], ["Ac", "2a", 0, 0, 0.3162], ["Sb", "2a", 0, 0, 0.6525], ["O", "4b", 0, 0.5, 0.4179]], "relaxed_in": "r²SCAN", "starting_structure": "a calculated one from the Alexandria database"}, "ground_state": {"method": "r²SCAN", "program": "dft", "energy_above_hull_meV_per_atom": 9, "magnetic_order": "antiferromagnetic"}, "notes_on_the_results": {"notes": ["With 2% less and more volume (steps of 0.02 in ln V), and the shape and atoms relaxed, in the same magnetic order, the pressure changes by +1.14 and −1.05 GPa, which is a bulk modulus of 54.7 GPa. Each 1% of volume changes a by 0.25% and c by 0.51%.", "The integral of the spin density's size, which is 0.17 μB per atom, changes by −5.53% when squeezed and by +4.77% when stretched, so d ln m/d ln V is 2.58.", "The remaining notes are on the crystal's structure and ground state.", "In its magnetic order, a distortion strains the crystal by up to 0.4%, which is averaged out in the structure that is given."]}, "run_times": {"this_property": ["r²SCAN relaxation in a fixed cell, 9 runs (10 atoms, 432 k-points, spin-polarised): from 1.9 min (1 step) to 6.8 min (5 steps) on 16 vCPUs (Intel Xeon), summing to 42 min."]}}